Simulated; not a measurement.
{"formula": "Be2Si2As3P", "space_group": "C2", "property": "Seebeck coefficient against doping and temperature", "of": {"carriers": "holes"}, "method": {"name": "Boltzmann equation at a constant relaxation time, on r²SCAN's bands with spin–orbit coupling", "program": "The DFT code and BoltzTraP2 26.3.1"}, "notes": ["Each mass is that of one parabolic band with as many holes and the same conductivity or Seebeck coefficient.", "The values without an axis are for grains of all orientations side by side. In so low a symmetry the axes are the conductivity's principal ones, which are found anew at each doping and temperature.", "While one sign of carrier conducts, the coefficient depends on how the relaxation time changes with energy, and not on its length. The second set of values has scattering in proportion to the density of states, which in doped crystals missed measurements by more, nearly always falling short, and sometimes had the wrong sign.", "Doping only moves the Fermi level in the static crystal's bands, which is crude at 10²¹ per cm³. Phonon drag and polarons are left out, and whether the crystal can be so doped or so heated isn't calculated.", "The remaining notes are on the crystal's structure and ground state.", "The gap in r²SCAN is typically 20 to 30% too narrow, by our tests."], "caution": "Some of these results are doubtful; see the notes after them.", "values": {"net_doping_per_cm3": [1e+18, 1e+19, 1e+20, 1e+21], "seebeck_coefficient_microvolt_per_K": {"300 K": [456, 268, 121, 42], "600 K": [583, 387, 208, 80], "900 K": [650, 456, 267, 113]}, "seebeck_coefficient_with_scattering_by_density_of_states_microvolt_per_K": {"300 K": [357, 178, 62, 23], "600 K": [485, 292, 130, 43], "900 K": [556, 364, 184, 64]}, "seebeck_coefficient_by_axis_microvolt_per_K": {"best conducting": {"300 K": [441, 256, 117, 40], "600 K": [574, 378, 201, 77], "900 K": [642, 449, 261, 110]}, "second": {"300 K": [460, 270, 121, 43], "600 K": [583, 387, 208, 81], "900 K": [651, 457, 267, 114]}, "third": {"300 K": [478, 286, 127, 44], "600 K": [596, 399, 216, 83], "900 K": [660, 466, 275, 116]}}, "conductivity_over_relaxation_time_1e18_per_ohm_m_s": {"300 K": [0.067, 0.66, 6.2, 57], "600 K": [0.062, 0.62, 6.0, 56], "900 K": [0.06, 0.59, 5.8, 55]}, "conductivity_over_relaxation_time_by_axis_1e18_per_ohm_m_s": {"best conducting": {"300 K": [0.089, 0.85, 7.4, 63], "600 K": [0.075, 0.74, 7.0, 62], "900 K": [0.069, 0.69, 6.7, 60]}, "second": {"300 K": [0.066, 0.65, 6.2, 57], "600 K": [0.062, 0.61, 6.0, 56], "900 K": [0.059, 0.59, 5.8, 55]}, "third": {"300 K": [0.047, 0.48, 5.0, 51], "600 K": [0.049, 0.49, 5.0, 51], "900 K": [0.05, 0.5, 5.0, 50]}}, "undoped_seebeck_coefficient_microvolt_per_K": {"600 K": 10, "900 K": 9}, "undoped_seebeck_coefficient_with_scattering_by_density_of_states_microvolt_per_K": {"600 K": -103, "900 K": -75}, "undoped_seebeck_coefficient_by_axis_microvolt_per_K": {"best conducting": {"600 K": -60, "900 K": 9}, "second": {"600 K": -49, "900 K": 57}, "third": {"600 K": 169, "900 K": -41}}, "undoped_conductivity_over_relaxation_time_1e18_per_ohm_m_s": {"600 K": 5.3e-05, "900 K": 0.0053}, "undoped_conductivity_over_relaxation_time_by_axis_1e18_per_ohm_m_s": {"best conducting": {"600 K": 6.5e-05, "900 K": 0.0061}, "second": {"600 K": 4.6e-05, "900 K": 0.005}, "third": {"600 K": 4.6e-05, "900 K": 0.0048}}, "undoped_carriers_of_each_sign_per_cm3": {"600 K": 420000000000000.0, "900 K": 4.5e+16}, "fermi_level_below_the_valence_band_top_eV": {"300 K": [-0.06, 0.0, 0.1, 0.33], "600 K": [-0.2, -0.07, 0.07, 0.32], "900 K": [-0.36, -0.18, 0.02, 0.31]}, "conductivity_mass_in_electron_masses": {"300 K": [0.42, 0.43, 0.46, 0.49], "600 K": [0.46, 0.46, 0.47, 0.5], "900 K": [0.47, 0.48, 0.48, 0.51]}, "seebeck_mass_in_electron_masses": {"300 K": [0.75, 0.79, 0.98, 1.4], "600 K": [1.0, 1.0, 1.1, 1.4], "900 K": [1.2, 1.2, 1.2, 1.4]}, "highest_power_factor_over_relaxation_time_1e10_W_per_m_K2_s": {"300 K": 11, "600 K": 37, "900 K": 71}, "doping_at_that_power_factor_per_cm3": {"300 K": 7e+20, "600 K": 7e+20, "900 K": 9e+20}, "seebeck_coefficient_at_that_power_factor_microvolt_per_K": {"300 K": 52, "600 K": 96, "900 K": 117}, "with_a_coefficient_of_at_least_100_microvolt_per_K": {"highest_power_factor_over_relaxation_time_1e10_W_per_m_K2_s": {"300 K": 9.6, "600 K": 37}, "doping_at_that_power_factor_per_cm3": {"300 K": 2e+20, "600 K": 6e+20}, "seebeck_coefficient_at_that_power_factor_microvolt_per_K": {"300 K": 102, "600 K": 101}}, "gap_of_these_bands_eV": 1.19}, "structure": {"cell": {"a": 11.766, "b": 5.283, "c": 5.275, "beta": 116.52}, "sites": [["Be", "4c", 0.1219, 0, 0.8638], ["Si", "4c", 0.1232, 0.5138, 0.379], ["As", "2a", 0, 0.2419, 0], ["As", "4c", 0.25, 0.2577, 0.7682], ["P", "2b", 0, 0.7697, 0.5]], "relaxed_in": "r²SCAN", "starting_structure": "a calculated one from the Open Quantum Materials Database"}, "ground_state": {"method": "r²SCAN", "program": "dft", "energy_above_hull_meV_per_atom": 4, "magnetic_order": "none"}, "notes_on_the_results": {"notes": ["The bands have a gap of 1.19 eV, against a gap of 1.26 eV without spin–orbit coupling.", "Within 0.3 eV of their top, the valence bands have maxima at Γ (one valley), at Γ (one valley, 0.03 eV lower) and at Γ (one valley, 0.25 eV lower).", "The sums count the calculated bands' states within 1.2 eV of the band edges, with BoltzTraP2's limit on the Fermi function's argument (fd._FD_XMAX) set to 60. For the second set, our script finds the mean squared velocity at each energy in bins of 0.005 meV, on up to eight randomly shifted k-meshes.", "BoltzTraP2 interpolated the bands from 609 k-points that symmetry leaves distinct, and misses further points near the edges by about 1 meV. As a check, the sums were repeated with those further points in the interpolation, with other random shifts. That changes the given tables of Seebeck coefficients and conductivities by 2% or less, with a coefficient's size taken as at least 86 μV/K and at most 500.", "The undoped values hang on the gap, and the coefficient above all on the assumption that electrons and holes have the same relaxation time. At 600 and 900 K the two sets disagree even in its sign, so the bands alone don't settle it. At 600 and 900 K they hold only for a perfect crystal, since a real one's defects can outnumber so few carriers. At 300 K so few carriers cross the gap that they aren't given.", "The highest power factor is sought among the dopings of 10¹⁷ to 10²¹ per cm³ that give the coefficient the carriers' own sign, and leave the Fermi level within 0.5 eV of the gap. At 300 and 600 K its coefficient is under 100 μV/K in size, so the carriers' own conduction of heat would leave a poor thermoelectric."], "on_the_method": {"known_error": "In our only tests with gaps over 1 eV in r²SCAN, on three oxides and TiCoSb, whose gaps reach 2.2 eV, it fell short of all 14 measured coefficients, typically by a third."}}, "run_times": {"this_property": ["r²SCAN+SOC single point with band energies, 4 runs (8 atoms, 60 k-points): from 13 s (bands at 37 k-points) to 50 s (bands at 270 k-points) on 16 vCPUs (AMD EPYC), summing to 1.9 min.", "BoltzTraP2, band interpolation and Boltzmann transport, 2 runs (8 atoms, 16 bands): 89 s (609 irreducible k-points) and 91 s (645 irreducible k-points) on 4 vCPUs (AMD EPYC).", "BoltzTraP2, band interpolation and search for valleys (8 atoms, 16 bands, 609 irreducible k-points): 38 s on 4 vCPUs (Intel Xeon).", "Together these used 46 vCPU-minutes."]}}